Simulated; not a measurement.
{"formula": "Na2TlCeSe4", "space_group": "P2/m", "property": "relaxed structure and formation energy", "method": {"name": "r²SCAN+rVV10", "program": "dft"}, "notes": ["A learned potential took the relaxation's first steps, and DFT finished it. No distortion of lower symmetry was looked for, except any that an order of spins or orbitals brings, so the crystal may be unstable against one.", "The values with spin–orbit coupling rest on a further run, with no atom moved and the spins started along c. All the others leave it out.", "The hull is built from a list of measured and predicted phases of these elements, in the same method. Most of those were relaxed by a learned potential and then loosely by DFT, which in a few left the potential's cell as it was.", "Without spin–orbit coupling, which lowers free atoms of Tl, Pb, Bi and Po, the cohesive energy is too high.", "The states at the Fermi level are averaged over about 0.1 eV.", "A label such as Na1 counts that element's sites, in the structure's order.", "The formation energy is relative to bcc Na, hcp Tl, fcc Ce and trigonal Se.", "Our list of phases has no other structure of this formula, so none was compared.", "r²SCAN leaves the 4f electron of trivalent Ce at the Fermi level, which can make an insulator a metal. A partly filled 4f shell has several states in r²SCAN, and a calculation can end in one that is up to 0.1 eV per atom above the lowest.", "r²SCAN+rVV10 can give a metal moments that are too large, or that the real one lacks, and can choose the wrong order.", "The moment on Ce is the spin alone, without the orbital moment, which opposes the spin and is usually larger."], "caution": "Some of these results are doubtful; see the notes after them.", "values": {"formation_energy_eV_per_atom": -1.294, "energy_above_hull_meV_per_atom": 46, "cohesive_energy_eV_per_atom": 3.77, "band_gap_eV": 0.0, "states_at_fermi_level_per_eV_per_atom": 0.72, "unenhanced_sommerfeld_coefficient_mJ_per_K2_per_mol_of_atoms": 1.69, "density_g_per_cm3": 5.61, "volume_Å3_per_atom": 26.12, "magnetic_order": "ferromagnetic", "kind_of_order_is_decided_in_this_method": false, "net_moment_μB_per_formula_unit": 0.69, "formation_energy_with_spin_orbit_eV_per_atom": -1.286, "band_gap_with_spin_orbit_eV": 0.0, "states_at_fermi_level_with_spin_orbit_per_eV_per_atom": 0.72, "dimensions_of_bonding": 3, "is_polar": false, "nearest_neighbours_Å": {"Tl–Se": 2.89, "Ce–Se": 2.91, "Na–Se": 2.98}, "neighbours": {"Na1": "6 Se (4 at 3.00 and 2 at 3.02 Å) [NaSe₆ octahedron]", "Na2": "6 Se (2 at 2.98 and 4 at 3.03 Å) [NaSe₆ octahedron, angles 87 to 93°]", "Tl": "6 Se (4 at 2.89 and 2 at 2.99 Å) [TlSe₆ octahedron]", "Ce": "6 Se (4 at 2.91 and 2 at 2.95 Å) [CeSe₆ octahedron]", "Se1": "2 Tl at 2.89 Å, 1 Ce at 2.95 Å and 3 Na (1 at 3.02 and 2 at 3.03 Å)", "Se2": "2 Ce at 2.91 Å, 3 Na (1 at 2.98 and 2 at 3.00 Å) and 1 Tl at 2.99 Å"}, "lowest_mixture_of_other_formulas": [{"formula": "Na2CeSe3", "space_group": "C2/m", "share_of_atoms": 0.75, "formation_energy_eV_per_atom": -1.663, "structure_is_from": "Alexandria"}, {"formula": "TlSe", "space_group": "I4/mcm", "share_of_atoms": 0.25, "formation_energy_eV_per_atom": -0.371, "structure_is_from": "the Materials Project"}], "energy_above_that_mixture_meV_per_atom": 46}, "structure": {"cell": {"a": 7.374, "b": 4.165, "c": 7.229, "beta": 109.72}, "sites": [["Na", "1a", 0, 0, 0], ["Na", "1f", 0, 0.5, 0.5], ["Tl", "1e", 0.5, 0.5, 0], ["Ce", "1g", 0.5, 0, 0.5], ["Se", "2m", 0.2642, 0, 0.7586], ["Se", "2n", 0.2568, 0.5, 0.258]], "relaxed_in": "r²SCAN+rVV10", "before_relaxation": {"source": "a calculated one from the Alexandria database", "space_group": "P2/m", "cell": {"a": 7.407, "b": 4.236, "c": 7.423, "beta": 109.67}, "sites": [["Na", "1a", 0, 0, 0], ["Na", "1f", 0, 0.5, 0.5], ["Tl", "1e", 0.5, 0.5, 0], ["Ce", "1g", 0.5, 0, 0.5], ["Se", "2m", 0.2642, 0, 0.7401], ["Se", "2n", 0.2645, 0.5, 0.269]]}}, "notes_on_the_results": {"notes": ["Another state ties with parallel spins, which are shown by convention.", "Through its 6 Se, Na1 shares edges with 6 Na, 4 Tl and 2 Ce, and corners with 6 Ce. Through its 6 Se, Na2 shares edges with 6 Na, 2 Tl and 4 Ce, and corners with 6 Tl. Through its 6 Se, Tl shares edges with 6 Na, 2 Tl and 4 Ce, and corners with 6 Na. Through its 6 Se, Ce shares edges with 6 Na, 4 Tl and 2 Ce, and corners with 6 Na.", "The magnetic order is undecided, since the lowest states are too close to rank with confidence."], "on_the_method": {"known_error": "On compounds with a large volume per atom in our tests, it missed measured formation enthalpies by 0.06 eV per atom and volumes by 1.7% on average. Its competing phases and elements may have used any of our builds. Put on one zero, their energies agreed within 0.13 meV per atom in nine of ten, but about one magnetic run in fifty ended in another state."}}, "run_times": {"relaxation_and_ground_state": ["The learned potential PET-MAD, first guess at the structure, which DFT may not use (8 atoms): 10 s on 4 vCPUs (AMD EPYC).", "r²SCAN+rVV10 single point (8 atoms, 48 k-points, spin-polarised): 2.4 min on 4 vCPUs (Intel Xeon).", "r²SCAN+rVV10 single point, 14 runs (spin-polarised): from 20 s (8 atoms, 240 k-points, light settings) to 3.3 min (8 atoms, 420 k-points) on 16 vCPUs, summing to 17 min.", "r²SCAN+rVV10 relaxation (8 atoms, 200 k-points, spin-polarised, 6 steps): 4.9 min on 16 vCPUs (Intel Xeon).", "r²SCAN+rVV10 single point (8 atoms, 240 k-points, light settings): 4 s on 16 vCPUs (AMD EPYC).", "r²SCAN+rVV10 single point with band energies (8 atoms, 432 k-points, bands at 299 k-points, spin-polarised): 3.4 min on 16 vCPUs (Intel Xeon).", "r²SCAN+rVV10 single point with density of states (8 atoms, 96 k-points, 768-point k-mesh for the density of states, spin-polarised): 44 s on 16 vCPUs (Intel Xeon).", "r²SCAN+rVV10+SOC single point with density of states (8 atoms, 96 k-points, 768-point k-mesh for the density of states): 6.5 min on 16 vCPUs (Intel Xeon).", "Together these used 9.0 vCPU-hours."]}}